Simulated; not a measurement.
{"series": "AlN with 8 Mg on cation sites and 8 Si on cation sites, in a cell of 48 formula units, as a film", "what_changes": "the strain", "about": "These values are gathered from the members' own records, and the series may have further members that aren't given here. A pair of members is compared in the methods that have both. The methods disagree on it if two put it in opposite orders, each by more than any stated margin, and it's otherwise too close to tell if one is within that margin. Signs are counted likewise. A percentage is null where the mean size is within the margin. Agreement between methods doesn't show that they're right.", "quantities": [{"quantity": "the wurtzite phase's gap, in eV", "methods_and_checks": ["DFT, from structures that the learned potential PET-MAD proposed. Each semilocal functional has its own relaxations, and any other method is a single point on those of r²SCAN+rVV10. A film is a bulk cell, strained from its own composition's stress-free wurtzite phase. The gap counts a defect's level. The nearest checks against measurements follow. The HSE06 gap, against AlScN, AlBN, AlYN and ZnMgO films: 12% off on 13 values (mark 10%); the changes are 39% off; 7 of 8 go the right way. This missed our marks."], "members": [{"member": "-3%", "r²SCAN+rVV10": 3.64, "r²SCAN": 3.65, "PBEsol": 2.95, "LDA": 3.17, "HSE06": 4.46}, {"member": "-2%", "r²SCAN+rVV10": 3.61, "r²SCAN": 3.61, "PBEsol": 2.93, "LDA": 3.16, "HSE06": 4.42}, {"member": "-1%", "r²SCAN+rVV10": 3.56, "r²SCAN": 3.56, "PBEsol": 2.88, "LDA": 3.12, "HSE06": 4.37}, {"member": "0%", "r²SCAN+rVV10": 3.49, "r²SCAN": 3.49, "PBEsol": 2.83, "LDA": 3.07, "HSE06": 4.3}, {"member": "1%", "r²SCAN+rVV10": 3.42, "r²SCAN": 3.42, "PBEsol": 2.77, "LDA": 3.01, "HSE06": 4.22}, {"member": "2%", "r²SCAN+rVV10": 3.34, "r²SCAN": 3.35, "PBEsol": 2.7, "LDA": 2.94, "HSE06": 4.14}, {"member": "3%", "r²SCAN+rVV10": 3.27, "r²SCAN": 3.27, "PBEsol": 2.63, "LDA": 2.87, "HSE06": 4.05}], "agreement": {"margin": 0.03, "all methods": {"on_each_member's_sign": {"agree": 7, "disagree": 0}, "on_each_pair's_order": {"agree": 20, "disagree": 0, "too_close_to_tell": 1}}, "r²SCAN against r²SCAN+rVV10": {"on_each_member's_sign": {"agree": 7, "disagree": 0}, "on_each_pair's_order": {"agree": 20, "disagree": 0, "too_close_to_tell": 1}, "mean_difference": 0.00286, "mean_absolute_difference_as_percent_of_the_mean_size": 0.1, "mean_absolute_difference_in_changes_between_members_as_percent_of_their_mean_size": 2.8}, "PBEsol against r²SCAN+rVV10": {"on_each_member's_sign": {"agree": 7, "disagree": 0}, "on_each_pair's_order": {"agree": 20, "disagree": 0, "too_close_to_tell": 1}, "mean_difference": -0.663, "mean_absolute_difference_as_percent_of_the_mean_size": 19.1, "mean_absolute_difference_in_changes_between_members_as_percent_of_their_mean_size": 14.5}, "LDA against r²SCAN+rVV10": {"on_each_member's_sign": {"agree": 7, "disagree": 0}, "on_each_pair's_order": {"agree": 20, "disagree": 0, "too_close_to_tell": 1}, "mean_difference": -0.427, "mean_absolute_difference_as_percent_of_the_mean_size": 12.3, "mean_absolute_difference_in_changes_between_members_as_percent_of_their_mean_size": 19.0}, "HSE06 against r²SCAN+rVV10": {"on_each_member's_sign": {"agree": 7, "disagree": 0}, "on_each_pair's_order": {"agree": 20, "disagree": 0, "too_close_to_tell": 1}, "mean_difference": 0.804, "mean_absolute_difference_as_percent_of_the_mean_size": 23.1, "mean_absolute_difference_in_changes_between_members_as_percent_of_their_mean_size": 8.4}}}, {"quantity": "the barrier to uniform reversal by the layered hexagonal structure, in meV per formula unit", "methods_and_checks": ["DFT, from structures that the learned potential PET-MAD proposed. Each semilocal functional has its own relaxations, and any other method is a single point on those of r²SCAN+rVV10. A film is a bulk cell, strained from its own composition's stress-free wurtzite phase. A barrier is its top over the starting state, so it leaves out the larger climb from any lower structure on the way. Barriers have no measured values. The nearest checks against measurements follow, for r²SCAN+rVV10. The steepest slope of a uniform reversal's energy against its polarisation, in stress-free cells, against alloy films' coercive fields: 4.0 times as large on 9 values (mark 50%). This missed our marks. In clamped AlScN it's 6 times. Films switch by nuclei and moving walls. That slope's relative changes, against those of coercive fields: the changes are 39% off; 12 of 14 go the right way. This met our marks."], "members": [{"member": "-3%", "r²SCAN+rVV10": 646.4, "r²SCAN": 639.8, "PBEsol": 615.0, "LDA": 633.6, "HSE06": 643.0}, {"member": "-2%", "r²SCAN+rVV10": 576.9, "r²SCAN": 575.5, "PBEsol": 541.0, "LDA": 554.6, "HSE06": 574.3}, {"member": "-1%", "r²SCAN+rVV10": 504.7, "r²SCAN": 507.4, "PBEsol": 466.6, "LDA": 475.9, "HSE06": 502.9}, {"member": "0%", "r²SCAN+rVV10": 433.4, "r²SCAN": 438.6, "PBEsol": 395.2, "LDA": 400.7, "HSE06": 432.1}, {"member": "1%", "r²SCAN+rVV10": 364.6, "r²SCAN": 371.5, "PBEsol": 327.4, "LDA": 329.7, "HSE06": 364.0}, {"member": "2%", "r²SCAN+rVV10": 298.9, "r²SCAN": 307.1, "PBEsol": 263.4, "LDA": 262.8, "HSE06": 298.8}, {"member": "3%", "r²SCAN+rVV10": 236.3, "r²SCAN": 245.2, "PBEsol": 202.9, "LDA": 199.8, "HSE06": 236.5}], "agreement": {"margin": 2.0, "all methods": {"on_each_member's_sign": {"agree": 7, "disagree": 0}, "on_each_pair's_order": {"agree": 21, "disagree": 0}}, "r²SCAN against r²SCAN+rVV10": {"on_each_member's_sign": {"agree": 7, "disagree": 0}, "on_each_pair's_order": {"agree": 21, "disagree": 0}, "mean_difference": 3.41, "mean_absolute_difference_as_percent_of_the_mean_size": 1.3, "mean_absolute_difference_in_changes_between_members_as_percent_of_their_mean_size": 3.6}, "PBEsol against r²SCAN+rVV10": {"on_each_member's_sign": {"agree": 7, "disagree": 0}, "on_each_pair's_order": {"agree": 21, "disagree": 0}, "mean_difference": -35.7, "mean_absolute_difference_as_percent_of_the_mean_size": 8.2, "mean_absolute_difference_in_changes_between_members_as_percent_of_their_mean_size": 1.6}, "LDA against r²SCAN+rVV10": {"on_each_member's_sign": {"agree": 7, "disagree": 0}, "on_each_pair's_order": {"agree": 21, "disagree": 0}, "mean_difference": -29.2, "mean_absolute_difference_as_percent_of_the_mean_size": 6.7, "mean_absolute_difference_in_changes_between_members_as_percent_of_their_mean_size": 5.4}, "HSE06 against r²SCAN+rVV10": {"on_each_member's_sign": {"agree": 7, "disagree": 0}, "on_each_pair's_order": {"agree": 21, "disagree": 0}, "mean_difference": -1.37, "mean_absolute_difference_as_percent_of_the_mean_size": 0.3, "mean_absolute_difference_in_changes_between_members_as_percent_of_their_mean_size": 0.9}}}, {"quantity": "the barrier on the lowest free path found, in meV per formula unit", "methods_and_checks": ["DFT, from structures that the learned potential PET-MAD proposed. Each semilocal functional has its own relaxations, and any other method is a single point on those of r²SCAN+rVV10. A film is a bulk cell, strained from its own composition's stress-free wurtzite phase. A barrier is its top over the starting state, so it leaves out the larger climb from any lower structure on the way. On a free path the rows of atoms needn't reverse in step, so its barrier depends on the cell's size. The main method is r²SCAN+rVV10. The other methods have only the saddle that is highest in the main one. Barriers have no measured values. The nearest checks against measurements follow, for r²SCAN+rVV10. The steepest slope of a uniform reversal's energy against its polarisation, in stress-free cells, against alloy films' coercive fields: 4.0 times as large on 9 values (mark 50%). This missed our marks. In clamped AlScN it's 6 times. Films switch by nuclei and moving walls. That slope's relative changes, against those of coercive fields: the changes are 39% off; 12 of 14 go the right way. This met our marks."]}, {"quantity": "the polarisation that reverses by the layered hexagonal structure, in μC/cm²", "methods_and_checks": ["DFT, from structures that the learned potential PET-MAD proposed. Each semilocal functional has its own relaxations, and any other method is a single point on those of r²SCAN+rVV10. A film is a bulk cell, strained from its own composition's stress-free wurtzite phase. The nearest checks against measurements follow, for r²SCAN+rVV10. The polarisation, against the remanent one of AlScN, AlBN, AlYN, AlGdN, GaScN and ZnMgO films: 7% off on 15 values (mark 10%); the changes are 37% off; 6 of 6 go the right way. This met our marks."], "members": [{"member": "-3%", "r²SCAN+rVV10": 149.2, "r²SCAN": 148.7, "PBEsol": 148.5, "LDA": 151.1}, {"member": "-2%", "r²SCAN+rVV10": 144.2, "r²SCAN": 143.7, "PBEsol": 143.3, "LDA": 145.8}, {"member": "-1%", "r²SCAN+rVV10": 139.2, "r²SCAN": 138.9, "PBEsol": 138.3, "LDA": 140.6}, {"member": "0%", "r²SCAN+rVV10": 134.4, "r²SCAN": 134.2, "PBEsol": 133.3, "LDA": 135.5}, {"member": "1%", "r²SCAN+rVV10": 129.7, "r²SCAN": 129.6, "PBEsol": 128.5, "LDA": 130.5}, {"member": "2%", "r²SCAN+rVV10": 125.1, "r²SCAN": 125.1, "PBEsol": 123.6, "LDA": 125.5}, {"member": "3%", "r²SCAN+rVV10": 120.4, "r²SCAN": 120.5, "PBEsol": 118.7, "LDA": 120.4}], "agreement": {"margin": 0.3, "all methods": {"on_each_member's_sign": {"agree": 7, "disagree": 0}, "on_each_pair's_order": {"agree": 21, "disagree": 0}}, "r²SCAN against r²SCAN+rVV10": {"on_each_member's_sign": {"agree": 7, "disagree": 0}, "on_each_pair's_order": {"agree": 21, "disagree": 0}, "mean_difference": -0.214, "mean_absolute_difference_as_percent_of_the_mean_size": 0.2, "mean_absolute_difference_in_changes_between_members_as_percent_of_their_mean_size": 2.2}, "PBEsol against r²SCAN+rVV10": {"on_each_member's_sign": {"agree": 7, "disagree": 0}, "on_each_pair's_order": {"agree": 21, "disagree": 0}, "mean_difference": -1.14, "mean_absolute_difference_as_percent_of_the_mean_size": 0.8, "mean_absolute_difference_in_changes_between_members_as_percent_of_their_mean_size": 3.4}, "LDA against r²SCAN+rVV10": {"on_each_member's_sign": {"agree": 7, "disagree": 0}, "on_each_pair's_order": {"agree": 21, "disagree": 0}, "mean_difference": 1.03, "mean_absolute_difference_as_percent_of_the_mean_size": 0.8, "mean_absolute_difference_in_changes_between_members_as_percent_of_their_mean_size": 6.5}}}]}